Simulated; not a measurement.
{"formula": "La3Au2Sn2", "space_group": "C2/m", "property": "Bader charges", "method": {"name": "r²SCAN, with Bader's analysis of the density", "program": "our DFT code", "known_error": "In our tests on over 100 crystals, our DFT code's and VASP's mean charges of an element differed by 0.01 e in the median, and by about 0.3 e at most, in perchlorates, where our DFT code's match a calculation with all the electrons."}, "notes": ["Sites are numbered by element in the order of the structure's list, and are given only where an element's atoms differ by 0.05 e or more.", "A Bader charge is not an oxidation state: in a salt it's usually smaller, and in an alloy it also counts how the atoms share the space.", "Our own script averages the atoms' charges, and gives any maximum of the density on a bond between two like atoms of a non-metal or metalloid to those atoms.", "Electrons between the atoms, as in an electride, count as an atom's unless the density has a maximum there.", "The values leave out spin–orbit coupling."], "structure": {"cell": {"a": 11.826, "b": 4.626, "c": 7.904, "beta": 109.27}, "sites": [["La", "2a", 0, 0, 0], ["La", "4i", 0.1713, 0, 0.657], ["Au", "4i", 0.3222, 0, 0.0629], ["Sn", "4i", 0.4493, 0, 0.6577]], "relaxed_in": "r²SCAN", "starting_structure": "a calculated one from the Alexandria database"}, "values": {"mean_charges_e": {"La": 1.49, "Au": -1.09, "Sn": -1.15}, "charges_of_unlike_sites_e": {"La1": 1.58, "La2": 1.45}, "mean_basin_volumes_Å3": {"La": 24.6, "Au": 28.2, "Sn": 36.9}}, "ground_state": {"method": "r²SCAN", "program": "our DFT code", "energy_above_hull_meV_per_atom": 22, "magnetic_order": "none"}, "run_times": {"this_property": ["Our DFT code, r²SCAN single point with Bader charges (7 atoms, 480 k-points): 16 s on 16 vCPUs (AMD EPYC)."]}}